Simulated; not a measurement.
{"formula": "CaNi3", "space_group": "R-3m", "property": "Bader charges", "method": {"name": "r²SCAN, with Bader's analysis of the density", "program": "our DFT code", "known_error": "In our tests on over 100 crystals, our DFT code's and VASP's mean charges of an element differed by 0.01 e in the median, and by about 0.3 e at most, in perchlorates, where our DFT code's match a calculation with all the electrons."}, "notes": ["Sites are numbered by element in the order of the structure's list, and are given only where an element's atoms differ by 0.05 e or more.", "A Bader charge is not an oxidation state: in a salt it's usually smaller, and in an alloy it also counts how the atoms share the space.", "Our own script averages the atoms' charges, and gives any maximum of the density on a bond between two like atoms of a non-metal or metalloid to those atoms.", "Electrons between the atoms, as in an electride, count as an atom's unless the density has a maximum there.", "The remaining notes are on the crystal's structure and ground state.", "r²SCAN can give a metal moments that are too large, or that the real one lacks, and can choose the wrong order."], "structure": {"cell": {"a": 4.95, "c": 24.051}, "sites": [["Ca", "3a", 0, 0, 0], ["Ca", "6c", 0, 0, 0.1402], ["Ni", "3b", 0, 0, 0.5], ["Ni", "6c", 0, 0, 0.3322], ["Ni", "18h", 0.1654, 0.8346, 0.4137]], "relaxed_in": "r²SCAN", "starting_structure": "a calculated one from the Materials Project"}, "values": {"mean_charges_e": {"Ca": 1.29, "Ni": -0.43}, "charges_of_unlike_sites_e": {"Ca1": 1.35, "Ca2": 1.26, "Ni1": -0.59, "Ni2": -0.25, "Ni3": -0.46}, "mean_basin_volumes_Å3": {"Ca": 12.4, "Ni": 14.8}}, "ground_state": {"method": "r²SCAN", "program": "our DFT code", "energy_above_hull_meV_per_atom": 0, "magnetic_order": "ferromagnetic"}, "run_times": {"this_property": ["Our DFT code, r²SCAN single point with Bader charges (12 atoms, 512 k-points, spin-polarised): 35 s on 16 vCPUs (AMD EPYC)."]}}